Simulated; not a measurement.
{"formula": "Ag3BS4", "space_group": "Pmn2_1", "property": "band gap", "method": {"name": "HSE06, without phonons or spin–orbit coupling", "program": "dft", "known_error": "In our tests HSE06 closed several narrow gaps, of up to 0.3 eV, and an optical one of 0.75 eV. A zero can also be false where the real crystal has a lower symmetry."}, "notes": ["The calculation keeps the crystal's symmetry, so it could miss a gap that needs orbitals or charges to order, or atoms to pair."], "values": {"band_gap_eV": 0.0}, "structure": {"cell": {"a": 7.259, "b": 6.375, "c": 6.624}, "sites": [["Ag", "2a", 0, 0.0987, 0], ["Ag", "4b", 0.2292, 0.6881, 0.0064], ["B", "2a", 0, 0.8204, 0.4665], ["S", "2a", 0, 0.1046, 0.3738], ["S", "2a", 0, 0.8059, 0.7534], ["S", "4b", 0.2214, 0.684, 0.3771]], "relaxed_in": "r²SCAN", "starting_structure": "a calculated one from the Alexandria database"}, "ground_state": {"method": "r²SCAN", "program": "dft", "energy_above_hull_meV_per_atom": 96, "band_gap_eV": 0.0, "magnetic_order": "none"}, "run_times": {"this_property": ["HSE06 single point with band energies (16 atoms, 54 k-points, bands at 10 k-points): 42 s on 16 vCPUs (AMD EPYC).", "HSE06 single point (16 atoms, 54 k-points): 33 s on 16 vCPUs (AMD EPYC).", "Together these used 20 vCPU-minutes."]}}